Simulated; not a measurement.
{"formula": "Ca2Bi10O17", "space_group": "Cm", "property": "band gap under pressure", "method": {"name": "r²SCAN+rVV10, from cells of slightly less and more volume with the shape and atoms relaxed, at 0 K", "program": "dft", "known_error": "In our tests of r²SCAN on nine mostly stiff crystals without moments, the gap's dE/d ln V was on average 1.0 eV from the measured one and its dE/dP 7 meV per GPa, though a soft crystal's error per GPa can be many times that."}, "notes": ["The slopes leave out spin–orbit coupling, which can change them.", "The remaining notes are on the crystal's structure and ground state.", "Without spin–orbit coupling, a wide gap in r²SCAN+rVV10 of an oxide of Bi is typically within about 10% of the measured edge of absorption.", "With spin–orbit coupling a gap in r²SCAN+rVV10 is usually too narrow, so it needn't be nearer the real one than the gap without."], "caution": "Some of these results are doubtful; see the notes after them.", "values": {"gap_slope_with_pressure_meV_per_GPa": null, "gap_slope_with_log_volume_eV": null, "least_direct_gap_slope_with_log_volume_eV": null, "hydrostatic_bulk_modulus_GPa": null}, "structure": {"cell": {"a": 13.842, "b": 7.712, "c": 9.549, "beta": 90.42}, "sites": [["Ca", "2a", 0.0041, 0, -0.0034], ["Ca", "2a", 0.5, 0, 0], ["Bi", "2a", 0.1682, 0, 0.6931], ["Bi", "2a", 0.3143, 0, 0.3411], ["Bi", "2a", 0.6632, 0, 0.7004], ["Bi", "2a", 0.8454, 0, 0.335], ["Bi", "4b", 0.0705, 0.2684, 0.3303], ["Bi", "4b", 0.2611, 0.2458, 0.0017], ["Bi", "4b", 0.4098, 0.2339, 0.6884], ["O", "2a", 0.0165, 0, 0.7522], ["O", "2a", 0.0976, 0, 0.3652], ["O", "2a", 0.1895, 0, 0.9141], ["O", "2a", 0.3376, 0, 0.6064], ["O", "2a", 0.3334, 0, 0.1197], ["O", "2a", 0.5052, 0, 0.7373], ["O", "2a", 0.6654, 0, 0.9162], ["O", "2a", 0.6946, 0, 0.32], ["O", "2a", 0.8587, 0, 0.1226], ["O", "4b", 0.0655, 0.2503, 0.1202], ["O", "4b", 0.2453, 0.2635, 0.7422], ["O", "4b", 0.404, 0.2351, 0.908], ["O", "4b", 0.4085, 0.215, 0.3521]], "relaxed_in": "r²SCAN+rVV10", "starting_structure": "a calculated one from the Alexandria database"}, "ground_state": {"method": "r²SCAN+rVV10", "program": "dft", "energy_above_hull_meV_per_atom": 106, "band_gap_eV": 2.23, "band_gap_with_spin_orbit_eV": 2.1, "magnetic_order": "none"}, "notes_on_the_results": {"notes": ["Under pressure the structure rearranges, with atoms moving by up to 0.14 Å, so the numbers that follow may be far off, and don't count as results. With 2% less and more volume (steps of 0.02 in ln V), and the shape and atoms relaxed, the pressure changes by +0.92 and −0.79 GPa, which is a bulk modulus of 42.8 GPa. Each 1% of volume changes a by 0.38%, b by 0.05% and c by 0.56%, and the angles too. The r²SCAN+rVV10 gap changes by −39 meV when squeezed and by +53 meV when stretched. Those make no single slope. The squeezed side alone gives a dE/d ln V of 1.93 eV and the stretched side 2.64, and neither counts as a result. The least direct gap changes by −45 meV when squeezed and by +44 meV when stretched, so its dE/d ln V is 2.23 eV and its dE/dP is −52.0 meV per GPa.", "A small strain leads to a lower energy, so the structure may be unstable, and these results are for it with its symmetry kept.", "The remaining notes are on the crystal's structure and ground state.", "The crystal's relaxation moved far from the starting structure.", "Another structure of this formula, one from the Materials Project in space group Cm too but with its atoms arranged differently, lies 14 meV per atom below the crystal.", "The ground state's band edges weren't searched for again with spin–orbit coupling, so its gap with that may be too wide."]}, "run_times": {"this_property": ["r²SCAN+rVV10 relaxation in a fixed cell, 9 runs (29 atoms, 72 k-points): from 57 s to 2.5 min (both of those: 5 steps) on 16 vCPUs, summing to 14 min.", "r²SCAN+rVV10 single point with band energies, 3 runs (29 atoms, 18 k-points, bands at 28 k-points): 16 to 21 s each on 16 vCPUs, summing to 55 s.", "Together these used 4.0 vCPU-hours."]}}